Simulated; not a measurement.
{"formula": "Zr3Pd4Ge2Si2", "space_group": "Immm", "property": "orbital make-up of the electronic states", "method": {"name": "r²SCAN, with Löwdin's projections of the states", "program": "our DFT code", "known_error": "In our tests on 61 crystals, our DFT code and VASP agreed within 0.05 eV on a centre and 1 point on a share nine times in ten, but another choice of orbitals often changes a share by 10 to 60% of itself, and typically moves a centre by 0.1 eV, or by 0.3 for an early metal's d and 0.7 for a metal's p."}, "notes": ["Our DFT code projects the states on free atoms' orbitals, made orthogonal by Löwdin's method, and our own script averages over energy, so counts and shares are approximate.", "A shell's centre is the mean energy of the middle 80% of its filled states, over all its element's atoms, and its marks are the means around their 10% and 90% points. Its count includes its share of the bonds, so a formally empty shell has one too.", "Energies are from the Fermi level, and states are counted down to −12 eV, or −17 for Zr 4d, Ge 4s, Ge 4p and Si 3p. A shell may have gaps between its marks, so its centre is a mean and needn't be a level. Weight in a distant band can pull a mark far out, and the centre too.", "Densities of states are of both spins, and are converged to about 5%, except beside narrow peaks and in dips. Those at the Fermi level are averaged over about 0.1 eV, so beside a steep edge they take in its tail.", "The rest of the states lies in shells that aren't named, such as most elements' outer s, or in no orbital, as between the atoms. Most metals' empty p shells aren't projected on, so their neighbours' counts and shares take in part of that weight."], "values": {"filled_shells": {"Zr 4d": {"electrons_per_atom": 3.0, "centre_eV": -2.66, "lower_mark_eV": -7.0, "upper_mark_eV": -0.6}, "Pd 4d": {"electrons_per_atom": 9.2, "centre_eV": -4.3, "lower_mark_eV": -6.1, "upper_mark_eV": -2.3}, "Ge 4s": {"electrons_per_atom": 1.3, "centre_eV": -9.54, "lower_mark_eV": -11.1, "upper_mark_eV": -5.2}, "Ge 4p": {"electrons_per_atom": 3.0, "centre_eV": -3.56, "lower_mark_eV": -6.3, "upper_mark_eV": -1.2}, "Si 3p": {"electrons_per_atom": 3.0, "centre_eV": -4.06, "lower_mark_eV": -6.4, "upper_mark_eV": -1.0}}, "states_at_the_fermi_level_per_eV_per_atom": 0.15, "mean_states_per_eV_per_atom_in_ranges_from_the_fermi_level": {"−1.5 to 0 eV": 0.42, "−0.3 to 0 eV": 0.11, "0 to 0.3 eV": 0.43, "0 to 1.5 eV": 0.5}, "shares_at_the_fermi_level_percent": {"Zr 4d": 44, "Pd 4d": 25, "Si 3p": 19, "Ge 4p": 5, "the rest": 6}, "states_at_the_fermi_level_per_eV_per_atom_of_its_element": {"Zr 4d": 0.24, "Pd 4d": 0.11, "Ge 4s": 0.003, "Ge 4p": 0.042, "Si 3p": 0.16}}, "structure": {"cell": {"a": 4.004, "b": 6.825, "c": 13.307}, "sites": [["Zr", "2a", 0, 0, 0], ["Zr", "4j", 0.5, 0, 0.3765], ["Pd", "8l", 0, 0.2973, 0.3215], ["Ge", "4h", 0, 0.194, 0.5], ["Si", "4i", 0, 0, 0.2135]], "relaxed_in": "r²SCAN", "starting_structure": "a calculated one from the Open Quantum Materials Database"}, "ground_state": {"method": "r²SCAN", "program": "our DFT code", "energy_above_hull_meV_per_atom": 15, "magnetic_order": "none"}, "notes_on_the_results": {"notes": ["Within 1.5 eV of the Fermi level the density of states, per eV and atom and averaged over about 0.1 eV, is highest (0.76) at +0.65 eV. Within 1.5 eV of the Fermi level it is lowest (0.094) at −0.10 eV."]}, "run_times": {"this_property": ["Our DFT code, r²SCAN single point with density of states (11 atoms, 9×9×9 k-mesh, 17×17×17 k-mesh for the density of states): 60 s on 16 vCPUs (AMD EPYC)."]}}